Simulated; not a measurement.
{"material": "amorphous Si₆₄B₃₆ at 2.424 g/cm³", "nominal_atomic_percent": {"B": 36.0, "Si": 64.0}, "how_its_cells_were_made": "Learned potentials (NEPs) cooled 6 melts of about 100 atoms (starting temperature 2300 to 2800 K) at 4.9 to 24 K/ps, at the stated density. Of several coolings of each, the amorphous one of lowest energy was annealed by the learned potential PET-MAD. The amorphous ones were 6 from NEP89. VASP, in r²SCAN+rVV10 without spin, then relaxed each glass's atoms at 0 K. Springs hindered gas molecules from forming while it was hot. The density is an input. So fast a quench leaves far more dangling bonds than a real film has, and the composition may really crystallise or unmix.", "cell": "Number 2 of 6. One cell's values scatter about the glass's.", "atoms_in_the_cell": {"B": 36, "Si": 64}, "structure": {"method": "A learned potential's quench, last relaxed in r²SCAN+rVV10 by our DFT code.", "cubic_cell_side_angstrom": 11.442, "positions_angstrom": {"B": [[2.24, 7.53, 5.3], [0.2, 2.55, 0.52], [0.72, 2.76, 3.85], [2.68, 6.21, 6.39], [3.23, 7.78, 6.79], [0.7, 8.99, 7.44], [5.37, 1.05, 3.49], [4.98, 1.85, 0.03], [4.45, 1.68, 4.84], [7.56, 10.31, 6.5], [5.66, 4.64, 10.1], [3.83, 1.87, 3.28], [6.22, 1.69, 4.9], [6.68, 4.25, 11.34], [9.67, 0.98, 4.98], [6.09, 8.6, 10.2], [1.76, 0.03, 11.38], [5.39, 8.62, 0.34], [7.3, 5.51, 10.31], [4.48, 7.8, 10.57], [3.24, 10.84, 10.83], [5.91, 2.94, 10.18], [7.18, 7.25, 9.68], [1.52, 1.42, 0.88], [5.85, 11.02, 2.7], [6.2, 5.84, 8.96], [4.29, 11.39, 9.48], [10.99, 11.36, 5.66], [1.45, 10.76, 3.33], [7.69, 0.14, 9.42], [1.24, 6.01, 5.54], [4.74, 0.24, 11.08], [2.0, 9.06, 6.25], [5.17, 7.11, 0.93], [5.55, 7.44, 9.02], [2.59, 9.06, 7.86]], "Si": [[4.66, 10.28, 1.19], [4.18, 1.96, 9.52], [7.68, 5.89, 3.85], [3.17, 2.92, 7.63], [10.68, 5.74, 10.97], [8.68, 10.36, 8.18], [3.17, 1.04, 6.25], [7.1, 7.23, 0.29], [7.79, 0.53, 5.56], [11.16, 9.95, 4.09], [10.53, 5.66, 1.89], [6.19, 5.06, 7.08], [9.13, 2.87, 5.53], [9.06, 5.05, 9.43], [8.26, 0.61, 11.34], [5.22, 7.9, 7.1], [4.18, 5.98, 9.75], [4.88, 7.29, 2.93], [5.13, 5.15, 0.92], [3.83, 10.72, 7.69], [6.84, 2.54, 3.04], [10.82, 5.44, 6.04], [9.12, 9.33, 3.06], [0.27, 8.05, 5.67], [9.37, 2.83, 8.99], [6.11, 10.54, 9.76], [2.65, 7.58, 3.32], [2.99, 8.99, 9.96], [5.75, 4.74, 3.18], [9.66, 4.67, 4.06], [1.67, 4.5, 4.12], [3.92, 3.77, 4.28], [9.0, 1.48, 3.09], [5.69, 9.39, 3.96], [7.18, 1.97, 8.79], [5.61, 9.98, 6.29], [1.45, 5.9, 2.28], [0.12, 1.84, 5.5], [0.28, 0.18, 9.66], [8.7, 7.21, 2.11], [0.96, 4.13, 10.93], [2.8, 4.6, 0.87], [1.68, 10.92, 5.31], [1.81, 1.28, 2.97], [10.8, 2.95, 2.39], [2.25, 6.08, 8.35], [6.95, 2.84, 6.47], [1.06, 9.52, 11.36], [9.24, 6.44, 7.48], [10.65, 8.07, 10.63], [2.48, 9.63, 2.09], [1.9, 1.79, 10.32], [7.79, 9.02, 5.0], [1.33, 3.92, 8.59], [3.47, 2.35, 1.32], [0.95, 7.88, 9.05], [10.28, 1.62, 10.8], [10.97, 10.63, 7.59], [8.88, 8.19, 9.0], [10.95, 3.28, 7.27], [6.85, 2.4, 0.59], [4.01, 4.7, 6.39], [7.38, 6.85, 5.99], [7.85, 11.05, 2.03]]}}, "density": {"method": "It's an input.", "g_per_cm3": 2.42}, "pressure": {"method": "The static pressure at that density, in r²SCAN+rVV10 by our DFT code.", "known_error": "It was within 1.5 GPa of VASP's in 19 films. It depends on the quench, and isn't a prediction of a deposited film's stress.", "gpa": -0.3}, "thermal_conductivity": {"method": "Calculated by the harmonic theory of Allen and Feldman, in r²SCAN+rVV10 without spin, by our plane-wave PAW DFT code. That relaxed the cell's atoms again at its volume, to 0.003 eV/Å, and found its force constants by perturbation theory, at 500 eV and the k-point (¼, ¼, ¼). They were interpolated to 4×4×4 wavevectors. The long-ranged forces of the Born charges are left out in this cell, where the filled and empty levels at that k-point, which may be a defect's, lie within 0.5 eV, and the levels there are smeared by 0.05 eV. A mode's diffusivity sums its couplings to the others by the heat flux, and we gave that sum's delta function a Gaussian's standard deviation of 1.3 meV, which is four spacings of the lower half of the modes. The modes have Bose–Einstein statistics, and the structure is frozen at every temperature. Anharmonicity, the long free paths of sound waves, any electrons' heat and a film's interfaces are left out.", "known_error": "It failed its check, and can read far too low. For 17 films of silicon nitride, silicon and carbon at room temperature, it gave a median 0.7 of the measured value, and 0.4 to 1.0 for eight in ten. It told them apart no better than one constant does. Hydrogenated silicon came out at a third of the measured value, and a bulk diamond-like carbon at under a tenth. Three carbon films read 0.8 to 1.5 at room temperature, and 0.4 to 0.9 at 100 K.", "cautions": ["Some of these results are doubtful; see the notes after them."], "at_300_k_w_per_m_k": 0.748, "along_x_y_and_z_at_300_k_w_per_m_k": [0.739, 0.752, 0.753], "by_temperature_w_per_m_k": {"100 K": 0.418, "150 K": 0.57, "200 K": 0.659, "250 K": 0.714, "300 K": 0.748, "400 K": 0.787, "500 K": 0.806, "600 K": 0.817}, "notes_on_the_results": {"cautions": ["In this cell, halving or doubling the Gaussian changes the value at 100 K by 13%."]}}, "run_times": ["r²SCAN+rVV10 relaxation, perturbation theory and Allen–Feldman sums in our DFT code (100 atoms): 536 s on 16 vCPUs (AMD EPYC)."]}